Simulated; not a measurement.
{"formula": "MgCr2Ir3", "space_group": "P4/mmm", "property": "magnetic ground state among collinear orders", "method": {"name": "r²SCAN", "program": "dft", "known_error": "On metals of V to Ni other than oxides and halides in our tests, it told rightly whether a magnet has a net moment or is an antiferromagnet in 82 of 96, made strong magnets' net moments 14% too large on average, and gave moments to 13 of 22 that have no magnetic order. Its competing phases and elements may have used any of our builds. Put on one zero, their energies agreed within 0.13 meV per atom in nine of ten, but about one magnetic run in fifty ended in another state."}, "notes": ["The moments are spins alone, and a site's is that within a sphere whose radius is about 0.4 of its atom's shortest bond.", "The values with spin–orbit coupling rest on a further run, with no atom moved and the spins started along c. All the others leave it out.", "r²SCAN puts the magnetic metals Cr, Fe and Co too low in energy beside many of their compounds, so one that has been made can seem unstable, most of all where that element is among its competing phases.", "Plain r²SCAN's moments in the antiferromagnetic metals that we tested were about right where the measured ones are large, but 1 to 2 μB too high where those are about 2 μB or less. Plain r²SCAN also gives moments, small or large, to many metals that have no magnetic order."], "caution": "Some of these results are doubtful; see the notes after them.", "structure": {"cell": {"a": 2.784, "c": 10.894}, "sites": [["Mg", "1a", 0, 0, 0], ["Cr", "2g", 0, 0, 0.334], ["Ir", "1d", 0.5, 0.5, 0.5], ["Ir", "2h", 0.5, 0.5, 0.1793]], "relaxed_in": "r²SCAN", "starting_structure": "a calculated one from the Alexandria database"}, "values": {"magnetic_order": "antiferromagnetic", "kind_of_order_is_decided_in_this_method": true, "net_moment_μB_per_formula_unit": 0.0, "site_moments_μB": {"Cr": [2.49, -2.49]}, "with_spin_orbit": {"sizes_of_spin_moments_μB": {"Cr": 2.49}}, "without_it_on_the_same_k_points": {"sizes_of_spin_moments_μB": {"Cr": 2.5}}, "list_of_orders": [{"order": "the ground state's order (spins opposed in all of the Cr–Cr pairs at 2.83 Å, none at 3.50 Å and all at 7.13 Å)", "energy_meV_per_magnetic_atom": -115}, {"order": "spins opposed in half of the Cr–Cr pairs at 2.83 Å, all at 3.50 Å and all at 7.13 Å", "energy_meV_per_magnetic_atom": -112}, {"order": "spins opposed in all of the Cr–Cr pairs at 2.83 Å, all at 3.50 Å and all at 7.13 Å", "energy_meV_per_magnetic_atom": -100}, {"order": "spins opposed in half of the Cr–Cr pairs at 2.83 Å, none at 3.50 Å and all at 7.13 Å", "energy_meV_per_magnetic_atom": -82}, {"order": "parallel spins", "energy_meV_per_magnetic_atom": 0}]}, "ground_state": {"method": "r²SCAN", "program": "dft", "energy_above_hull_meV_per_atom": 33}, "notes_on_the_results": {"notes": ["By their coarse meshes of k-points, the list's energies can be several meV off.", "Spins are opposed in all of the Cr–Cr pairs at 2.78 Å and in none at 3.62 Å.", "This is the lowest state found from 15 collinear starts. The list's distances and energies, per Cr, are from rougher runs with fewer k-points, on the structure relaxed from parallel spins. With the two compared states relaxed and with the full k-points, this state lies 140 meV per Cr below parallel spins. The list leaves out further states, from −72 up."]}}